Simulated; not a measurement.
{"formula": "Cr3Se2S2", "space_group": "C2/m", "property": "magnetocrystalline anisotropy and orbital moments", "method": {"name": "r²SCAN with spin–orbit coupling, in the projected form, by second variation, summed by tetrahedra, without the spins' canting", "program": "dft", "known_error": "On 20 ferromagnetic metals in our tests, given their measured structures and orders, it had the measured easy direction for 16 and the anisotropy constant within a factor of two for 10, but another order can reverse its sign. r²SCAN has no unique form for spins that can tilt. On 60 random magnets with small cells, in the DFT code but with smearing, older PAW data and coarser k-meshes, the spin–orbit part in its multicollinear form, which we trust less, differed from the projected form's by a median of 21%, and had the other sign for 6."}, "notes": ["These values belong to the calculated collinear order, which may well not be the real one, and another order would have others.", "The anisotropy field is 2K/M, the magnetic hardness is √(K/μ₀M²), and the bound on the energy product is for a coercivity as large as that field.", "The anisotropy is for 0 K, and includes the dipolar energy. We haven't tested the orbital moments against measurements.", "An element's sites are numbered as they come in the structure.", "The remaining notes are on the crystal's structure and ground state.", "Without a U, r²SCAN can turn an insulating sulfide or selenide with moments into a metal, as r²SCAN did GaV₄S₈ in our tests, though most such metals had no gap in HSE06 either.", "r²SCAN can give a metal moments that are too large, or that the real one lacks, and can choose the wrong order.", "r²SCAN's large moments on Cr made several metals' volumes over 5% too large in our tests."], "values": {"anisotropy_constant_MJ_per_m3": 0.065, "anisotropy_energy_meV_per_magnetic_atom": 0.018, "easy_axis": "[−0.24 0 1]", "hard_axis": "[0.61 0 1]", "direction_is_clear_of_the_k_point_error": true, "anisotropy_field_T": 0.19, "magnetic_hardness_parameter": 0.33, "bound_on_the_energy_product_kJ_per_m3": 103, "spin_magnetisation_T": 0.88, "orbital_moments_μB": {"spins along [−0.24 0 1]": {"Cr1": 0.0, "Cr2": -0.011, "Se": 0.006}, "spins along b": {"Cr1": -0.01, "Cr2": -0.011, "Se": 0.007}}}, "structure": {"cell": {"a": 13.129, "b": 3.61, "c": 6.24, "beta": 116.73}, "sites": [["Cr", "2a", 0, 0, 0], ["Cr", "4i", 0.2637, 0, 0.2377], ["Se", "4i", 0.367, 0, 0.7029], ["S", "4i", 0.1312, 0, 0.8183]], "relaxed_in": "r²SCAN", "starting_structure": "a calculated one from the Alexandria database"}, "ground_state": {"method": "r²SCAN", "program": "dft", "energy_above_hull_meV_per_atom": 0, "magnetic_order": "ferromagnetic"}, "notes_on_the_results": {"notes": ["Spin–orbit coupling is added to the collinear state by second variation. In r²SCAN the spin moments within atomic spheres are Cr1 3.27, Cr2 2.99, Se −0.12, S −0.10 μB.", "The easiest direction is [−0.24 0 1]. Spins along b cost 0.0180 meV per magnetic atom more, and along [0.61 0 1], the hardest, 0.0427. The barrier between the first two is K = 0.065 MJ/m³, to within about 0.005 from the k-points and how they are summed.", "In meV per magnetic atom, the energy along b less that along [−0.24 0 1] is made of +0.0222 from spin–orbit coupling in second variation with smearing, +0.0028 from removing the smearing and −0.0069 from the dipolar fields between the atoms (without a sample's shape). Half the change in each element's spin–orbit energy is Cr +0.0076, Se +0.0138, S +0.0010. That splits what two elements cause together equally between them, and would add up to the first part if second order were exact.", "Orbital moments are means over a site's atoms, projected on orthogonalised (Löwdin) atomic orbitals, in second variation, and positive where parallel to the atom's spin.", "The dipolar part is summed over the spin density of the run without spin–orbit coupling. It leaves out each atom's field on itself, taking an atom to be all the points that lie nearest to it. With touching spheres as the atoms, it would be −0.0071 meV per magnetic atom, in place of −0.0069.", "In its projected form, r²SCAN sees the spin density only along the direction that is being tested, so a tilt of the spins away from that direction has no exchange field. Symmetry lets the spins cant when they lie along some of these directions. The projected form leaves out the energy of that canting, which can exceed the whole anisotropy, and reverse its sign.", "The finest k-mesh has 2,400 points. The directions' energies are summed on it by tetrahedra, which have no smearing but converge more slowly with the k-mesh. The density, the spin and orbital moments and the elements' shares have a Gaussian smearing of 0.1 eV. The PAW data and the cutoff, of 528 eV, are the defaults of the DFT code."]}, "run_times": {"this_property": ["r²SCAN single point (7 atoms, 300 k-points, spin-polarised): 32 s on 4 vCPUs (Intel Xeon).", "NumPy and SciPy, dipolar sum over the spin density: 4 s on 4 vCPUs (Intel Xeon).", "r²SCAN single point with force-theorem magnetic anisotropy, continued from the converged state (7 atoms, 300 k-points, 2,400-point k-mesh for the non-self-consistent bands, spin-polarised): 5.8 min on 4 vCPUs (Intel Xeon).", "Together these used 26 vCPU-minutes."]}}